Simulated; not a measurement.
{"formula": "AuIrTe2", "space_group": "R-3m", "property": "band gap under pressure", "method": {"name": "r²SCAN+rVV10, from cells of slightly less and more volume with the shape and atoms relaxed, at 0 K", "program": "dft", "known_error": "In our tests of r²SCAN on nine mostly stiff crystals without moments, the gap's dE/d ln V was on average 1.0 eV from the measured one and its dE/dP 7 meV per GPa, though a soft crystal's error per GPa can be many times that."}, "notes": ["The remaining notes are on the crystal's structure and ground state.", "Without spin–orbit coupling, a narrow gap in r²SCAN+rVV10 of a compound of Sb, Te, Hg or Tl can be too wide as well as too narrow.", "With spin–orbit coupling a gap in r²SCAN+rVV10 is usually too narrow, so it needn't be nearer the real one than the gap without."], "caution": "Some of these results are doubtful; see the notes after them.", "structure": {"cell": {"a": 3.989, "c": 23.327}, "sites": [["Au", "3a", 0, 0, 0], ["Ir", "3b", 0, 0, 0.5], ["Te", "6c", 0, 0, 0.1105]], "relaxed_in": "r²SCAN+rVV10", "starting_structure": "a calculated one from the Alexandria database"}, "values": {"gap_slope_with_pressure_meV_per_GPa": -19.6, "gap_slope_with_log_volume_eV": 1.7, "least_direct_gap_slope_with_log_volume_eV": -0.02, "hydrostatic_bulk_modulus_GPa": 86.5}, "ground_state": {"method": "r²SCAN+rVV10", "program": "dft", "energy_above_hull_meV_per_atom": 124, "band_gap_eV": 0.32, "band_gap_with_spin_orbit_eV": 0.0, "magnetic_order": "none"}, "notes_on_the_results": {"notes": ["With 1% less and more volume (steps of 0.01 in ln V), and the shape and atoms relaxed, the pressure changes by +0.88 and −0.85 GPa, which is a bulk modulus of 86.5 GPa. Each 1% of volume changes a by 0.44% and c by 0.12%.", "The r²SCAN+rVV10 gap changes by −17 meV when squeezed and by +17 meV when stretched, so dE/d ln V is 1.70 eV and dE/dP is −19.6 meV per GPa.", "The least direct gap changes by 0 meV when squeezed and by −1 meV when stretched, so its dE/d ln V is −0.02 eV and its dE/dP is 0.3 meV per GPa.", "A slope of under 1 eV in the volume is within the method's error, so even its sign is unsure.", "Spin–orbit coupling closes the gap in r²SCAN+rVV10, so these values, which leave it out, may be far off.", "The remaining notes are on the crystal's structure and ground state.", "Spin–orbit coupling takes the ground state's density of states at the Fermi level from 0.00 to 0.02 per eV per atom."]}, "run_times": {"this_property": ["r²SCAN+rVV10 relaxation in a fixed cell, 5 runs (4 atoms, 432 k-points): from 7 s (1 step) to 17 s (4 steps) on 4 vCPUs (AMD EPYC), summing to 55 s.", "r²SCAN+rVV10 single point with band energies, 3 runs (4 atoms, 256 k-points): from 6 s (bands at 50 k-points) to 6 s (bands at 43 k-points) on 4 vCPUs (AMD EPYC), summing to 18 s.", "Together these used 4.9 vCPU-minutes."]}}